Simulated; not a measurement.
{"formula": "La2Si2O7", "space_group": "C2/m", "property": "point defect", "of": {"defect": "As on Si's site"}, "method": {"name": "r²SCAN supercell at one k-point, searched from several starting structures in PBEsol, relaxed in VASP, given its energies by single points in our DFT code, corrected for its size, and set against HSE06's band edges", "program": "VASP 6.6.1 for the supercells' structures, with our DFT code for their energies, our DFT code for the band edges and the permittivity, and pydefect 0.10.1 for the correction", "known_error": "Twenty donors' levels were 0.15 eV from measured ones on average, but the seven deeper than 0.1 eV were 0.4 off and the worst 1.4; formation energies were 0.5 eV off for Schottky and Frenkel pairs, nearly all in halides, and a like calculation of neutral oxygen vacancies was 0.8 eV off. All those tests but the oxygen vacancies' had VASP's energies for the supercells, and not our DFT code's. The cells weren't relaxed again in our DFT code, which would usually change the energies only slightly. A capture's relaxation and emission peak are more sensitive to that."}, "notes": ["Charges from +1 to −3 were calculated, in a supercell of 66 atoms whose images lie 9.5 Å apart. There, at one mean-value k-point, away from Γ, VASP relaxed 21 defect structures with PBEsol, and then, with r²SCAN, the best at each charge that the defect held. A relaxation stops, often at its first step in the second functional, once it is predicted to gain under 4 meV more in the first or 8 meV in the second, and that gain is counted. One that runs out of steps may have up to 50 meV left. The size correction (after Kumagai and Oba) uses a static permittivity of 9.8 to 11.5 by axis.", "The remaining notes are on the crystal's structure and ground state.", "The gap in r²SCAN is typically 20 to 30% too narrow, by our tests."], "caution": "Some of these results are doubtful; see the notes after them.", "values": {"host_band_gap_eV": 6.22, "stable_charges": [1, -1, -3], "transition_levels": [{"charges": "+1/-1", "above_valence_band_eV": 3.49, "below_conduction_band_eV": 2.73}, {"charges": "-1/-3", "above_valence_band_eV": 5.32, "below_conduction_band_eV": 0.91}], "formation_energy_with_fermi_level_at_valence_band_top_eV": {"+1": -2.13, "0": 1.83, "-1": 4.86, "-2": 10.69, "-3": 15.49}, "formation_energy_with_fermi_level_in_mid_gap_eV": 0.98, "growth_for_these_energies": {"favours_the_defect": "most", "chemical_potentials_from_elements_at_0_K_eV": {"As": 0.0, "Si": -4.45}, "in_equilibrium_with": ["the phases into which the crystal would decompose, in its place", "elemental As", "solid SiO₂ from the Materials Project", "solid La₂SiO₅ from the Materials Project", "solid LaAsO₄ from the Materials Project"]}, "capture_of_a_carrier": {"charge_before": 0, "captures": "electron", "zero_phonon_line_eV": 3.19, "relaxation_energy_eV": 1.78, "mean_phonon_energy_meV": 66, "huang_rhys_factor": 27.1, "classical_barrier_to_nonradiative_capture_eV": 0.28, "emission_peak_if_radiative_eV": 1.41, "emission_width_at_300_K_eV": 0.87}}, "structure": {"cell": {"a": 7.269, "b": 9.497, "c": 4.771, "beta": 100.81}, "sites": [["La", "4g", 0, 0.3029, 0], ["Si", "4i", 0.2116, 0, 0.4194], ["O", "2c", 0, 0, 0.5], ["O", "4i", 0.3647, 0, 0.7146], ["O", "8j", 0.2344, 0.1415, 0.2347]], "relaxed_in": "r²SCAN", "starting_structure": "a calculated one from the Alexandria database"}, "ground_state": {"method": "r²SCAN", "program": "our DFT code", "energy_above_hull_meV_per_atom": 62, "magnetic_order": "none"}, "notes_on_the_results": {"notes": ["Aligned by the mean electrostatic potential, HSE06's valence-band top lies 0.76 eV below r²SCAN's, and its conduction-band bottom 0.37 eV above r²SCAN's, whose gap is 5.09 eV with the supercell's settings. Unless it is said below, a deep level stays put while those edges move, so its depth changes by that edge's shift.", "The formation energies and levels are from single points in our DFT code with r²SCAN, at the same k-point, on the structures that VASP relaxed: the perfect cell's and the defect's at charges of +1, 0, −1, −2 and −3. The elements' energies are our DFT code's too, as the chemical potentials are. The structures, the spins, the orbitals that decide which states count and the relaxation that follows a capture are VASP's. So are r²SCAN's own gap and band edges above.", "The level (+1/−1) takes more than one electron at once (negative U), and there the charge 0 lies 0.47 eV higher. The level (−1/−3) takes more than one electron at once (negative U), and there the charge −2 lies 0.52 eV higher.", "At a charge of +1, it has 4 O at 1.67 to 1.72 Å, where Si had 4 O at 1.62 to 1.65 Å. At a charge of −1, it has 3 O at 1.78 to 1.84 Å, where Si had 4 O at 1.62 to 1.65 Å (of which 1 O is now 2.42 Å away), and lies 0.4 Å off the site, and one O atom has moved 1.3 Å off its site. At a charge of −3, it has 2 O at 1.81 to 2.03 Å, where Si had 4 O at 1.62 to 1.65 Å (of which 2 O are now 2.22 to 3.16 Å away), and lies 0.9 Å off the site, and 3 O atoms have moved 0.8 to 1.1 Å off their sites.", "These energies put the crystal 16 meV per atom above its competing phases of other formulas, which is within the functional's error, so it is taken as level with them, which narrows the chemical potentials' range or fixes them.", "At a charge of 0 the defect can capture an electron from the conduction-band bottom, which frees 3.19 eV. The atoms then move, by 5.0 amu^½ Å in mass-weighted distance, and give 1.78 eV to phonons, so the emission peaks at 1.41 eV. Of that relaxation, 0.42 eV is the correction for the cell's size, mostly for the ions' polarisation beyond it. The motion and its forces are only those within the cell. By the forces that set off that motion, the phonons' mean energy is 66 meV, and so the Huang–Rhys factor is 27. That makes the band 0.81 eV wide at half its height in the cold, and 0.87 eV at 300 K. The two states' parabolas cross 0.28 eV up, which is the classical barrier to capture without light. Any error in HSE06's gap passes into these energies. This capture is at the level (0/−1), 3.03 eV above the valence-band top and 3.19 eV below the conduction-band bottom. That isn't among the levels above, since the state at a charge of 0 misses being stable by 0.47 eV where it comes nearest. In that state, with one unpaired electron and 81% of the atoms' spin on one As and two O, it has 4 O at 1.73 to 1.99 Å, where Si had 4 O at 1.62 to 1.65 Å, and one O atom has moved 0.9 Å off its site. Stiff modes rule the phonons' mean energy, so the Huang–Rhys factor is a lower bound. In our tests in GaN, this method's emission peaks were 0.15 to 0.9 eV too low.", "At a charge of −3 at least one starting structure didn't settle, or rearranged the whole cell, and is left out. Much of the conduction-band bottom lies on La, whose 4f levels r²SCAN misplaces, so the defect's levels are less sure than usual.", "O₂ is taken as no richer than at 1000 K and 1 bar, and all else is at 0 K. With the Fermi level less than 2.13 eV above the valence-band top, or less than 1.37 eV below the conduction-band bottom, its energy is below zero, so it would form until it had pushed the Fermi level back.", "Only the nearest neighbours are listed, so longer bonds may be left out. HSE06 often makes so wide a gap too narrow, by a few tenths of an eV or, in the widest, by over 2 eV, so levels may lie further from one edge or both than is given, and one just inside the true gap may be missed. The edges' error also passes into the formation energies of charged states, and of those with a shallow or localised carrier.", "The remaining notes are on the crystal's structure and ground state.", "The crystal lies 62 meV per atom above another structure of this formula, in space group P4_1."]}, "run_times": {"this_property": ["Our DFT code, r²SCAN single point (11 atoms, 75 k-points): 8 s on 4 vCPUs (AMD EPYC).", "Our DFT code, HSE06 single point with band energies (11 atoms, 36 k-points, bands at 3 k-points): 42 s on 16 vCPUs (AMD EPYC).", "Our DFT code, r²SCAN single point with band energies (11 atoms, 135 k-points, bands at 4 k-points): 10 s on 4 vCPUs (AMD EPYC).", "Our DFT code, r²SCAN DFPT Γ-point phonons, permittivity and Born charges with their ground state (11 atoms, 75 k-points, further k-points of its own for the field's response): 17 s on 16 vCPUs (AMD EPYC).", "pydefect, finite-size charge corrections, 23 runs: 2 to 3 s each on 4 vCPUs, summing to 50 s.", "Our DFT code, r²SCAN single point, 6 runs (66 atoms, 1 k-point): from 22 s to 38 s (spin-polarised, charged cell) on 4 vCPUs (Intel Xeon), summing to 2.8 min.", "Its runs, timed or not, include those on the perfect crystal, and any on an element, but not those behind its hull of competing phases."]}}